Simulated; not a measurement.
{"formula": "K2ZrGe2O7", "space_group": "C2/c", "property": "point defect", "of": {"defect": "Ni on Zr's site"}, "method": {"name": "DD-RSH-CAM supercell at one k-point, with the atoms held where r²SCAN left them after a search in PBEsol, and corrected for its size", "program": "VASP 6.6.1, with our DFT code for the band gap and the permittivities, and pydefect 0.10.1 for the correction", "known_error": "Only four levels of V to Ni in semiconductors were checked, which were 0.5 eV from measured ones on average and up to 1.2."}, "notes": ["Charges from +2 to −4 were calculated, in a supercell of 72 atoms whose images lie 9.7 Å apart. There, at one mean-value k-point, away from Γ, VASP relaxed 33 defect structures with PBEsol, and then, with r²SCAN, the best at each charge that the defect held. A relaxation stops, often at its first step in the second functional, once it is predicted to gain under 4 meV more in the first or 8 meV in the second, and that gain is counted. One that runs out of steps may have up to 50 meV left. The size correction (after Kumagai and Oba) uses a static permittivity of 10.4 to 13.9 by axis.", "Where Ni has a partly filled d or f shell, its levels are less sure, since its structures and spins come from semilocal functionals, and a hybrid too can misplace such a shell.", "Only the nearest neighbours are listed, so longer bonds may be left out.", "The remaining notes are on the crystal's structure and ground state.", "The gap in r²SCAN is typically 20 to 30% too narrow, by our tests."], "caution": "Some of these results are doubtful; see the notes after them.", "values": {"host_band_gap_eV": 7.96, "stable_charges": null, "transition_levels": [{"charges": "+2/-2", "above_valence_band_eV": null, "below_conduction_band_eV": null}, {"charges": "-2/-4", "above_valence_band_eV": null, "below_conduction_band_eV": null}]}, "structure": {"cell": {"a": 9.992, "b": 5.56, "c": 12.964, "beta": 105.21}, "sites": [["K", "8f", 0.1502, 0.2088, 0.6795], ["Zr", "4c", 0.25, 0.25, 0], ["Ge", "8f", 0.0363, 0.2811, 0.3781], ["O", "4e", 0, 0.1391, 0.25], ["O", "8f", 0.1221, 0.4488, 0.8716], ["O", "8f", 0.1268, 0.3404, 0.1022], ["O", "8f", 0.1319, 0.0599, 0.4587]], "relaxed_in": "r²SCAN", "starting_structure": "a measured one from the Crystallography Open Database"}, "ground_state": {"method": "r²SCAN", "program": "our DFT code", "energy_above_hull_meV_per_atom": 0, "magnetic_order": "none"}, "notes_on_the_results": {"notes": ["VASP then ran DD-RSH-CAM on seven of the defect's structures and on the perfect cell, with the atoms held. Those are the states that were stable in r²SCAN or might become so, with any other spin that lay lowest in PBEsol but that neither of the two could hold, and the hybrid hasn't tested any other charge. The valence-band top is the perfect cell's highest level, moved by r²SCAN's step from its k-point to the true top, and the gap of 8.0 eV is DD-RSH-CAM's by our DFT code. DD-RSH-CAM's share of exact exchange falls from 100% at short range to 31% at long range, which is the inverse of the crystal's electronic permittivity, and is half way between at 0.3 Å. Where a band edge is made of d levels whose shell isn't full, DD-RSH-CAM's gap can be far too wide: by 1 to 3 eV in the monoxides from MnO to NiO (Liu et al., 2020, J. Phys.: Condens. Matter 32, 015502). In our tests it is 0.7 eV too wide in TiO₂, whose shell is empty, and in LiCoO₂, whose cobalt has no moment, it is 6.5 eV where HSE06 gives 4.2.", "As the Fermi level rises through the gap, the defect's charge seems to go from +2 to −2, then −4. (+2/−2) isn't settled, and came out 2.56 eV above the valence-band top and 5.39 eV below the conduction-band bottom. It takes more than one electron at once (negative U), and there the charge +1 lies 0.27 eV higher, 0 lies 1.36 eV higher and −1 lies 0.05 eV higher. (−2/−4) isn't settled: at a charge of −3, a further hole may well be held like the one before it, but this method can't show by how much. Whatever that state's energy, the charges −2 and −4 cross 7.08 eV above the valence-band top and 0.88 eV below the conduction-band bottom. The charge of −2 may not be stable at all, since the state at a charge of −3 may lie lower.", "Counting from the valence-band top, the study from r²SCAN's energies, in HSE06's gap of 5.9 eV, has (+2/+1) at 0.46 eV; (+1/0) at 0.83 eV; (0/−1) at 2.26 eV; (−1/−2) at 3.01 eV; (−2/−4) unsettled at 5.15 eV. That puts (+2/+1) 5.48 eV, (+1/0) 5.11 eV, (0/−1) 3.68 eV and (−1/−2) 2.93 eV below HSE06's conduction-band bottom. Not all of that study's levels are settled.", "At a charge of −2, with two unpaired electrons and 94% of the atoms' spin on one Ni, it has 6 O at 2.08 to 2.10 Å, where Zr had 6 O at 2.08 to 2.12 Å. At a charge of −4, with two unpaired electrons and 93% of the atoms' spin on one Ni, it has 6 O at 2.05 to 2.12 Å, where Zr had 6 O at 2.08 to 2.12 Å. At a charge of +2, with four unpaired electrons and 79% of the atoms' spin on one Ni and three O, it has 6 O at 1.82 to 2.24 Å, where Zr had 6 O at 2.08 to 2.12 Å.", "At a charge of +2, DD-RSH-CAM leaves a force of 3.1 eV/Å, net of any in the perfect cell, on an atom, so that state might gain up to some tenths of an eV by relaxing.", "In r²SCAN another spin lay about as low at a charge of +2 and +1. The hybrid may not have been run with that spin, so such a charge may be more stable than it seems here."]}, "run_times": {"this_property": ["Our DFT code, r²SCAN DFPT permittivity and Born charges with their ground state (24 atoms, 32 k-points, further k-points of its own for the field's response): 30 s on 16 vCPUs (Intel Xeon).", "Our DFT code, RPA@r²SCAN dielectric matrix at one q-point with its ground state (24 atoms, 3 k-points, 1,449 empty bands, 150 eV screening cutoff): 48 s on 16 vCPUs (Intel Xeon).", "Our DFT code, DD-RSH-CAM single point (24 atoms, 15 k-points): 63 s on 16 vCPUs (Intel Xeon).", "Our DFT code, DD-RSH-CAM's screened stand-in single point with band energies (24 atoms, 15 k-points, bands at 2 k-points): 93 s on 16 vCPUs (Intel Xeon).", "Our DFT code, r²SCAN single point (24 atoms, 32 k-points): 12 s on 4 vCPUs (AMD EPYC).", "Our DFT code, HSE06 single point with band energies (24 atoms, 15 k-points, bands at 2 k-points): 73 s on 16 vCPUs (Intel Xeon).", "Our DFT code, r²SCAN single point with band energies (24 atoms, 54 k-points, bands at 4 k-points): 30 s on 4 vCPUs (Intel Xeon).", "Our DFT code, r²SCAN DFPT Γ-point phonons, permittivity and Born charges with their ground state (24 atoms, 32 k-points, further k-points of its own for the field's response): 41 s on 16 vCPUs (AMD EPYC).", "pydefect, finite-size charge corrections, 48 runs: 2 to 3 s each on 4 vCPUs, summing to 1.9 min.", "Its runs, timed or not, include those on the perfect crystal, and the semilocal search for the defect's structures."]}}